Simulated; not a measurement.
{"formula": "Sr2Ca4Sb3F2", "space_group": "I4/mmm", "property": "plasma frequency and Fermi velocity", "method": {"name": "r²SCAN+rVV10", "program": "The DFT code and BoltzTraP2 26.3.1", "known_error": "In our tests on 28 metals, its plasma frequencies missed the measured ones by 13% in the median and were mostly too high, most of all in the magnets Fe and FeSn, at 1.7 and 2.6 times the measured."}, "notes": ["BoltzTraP2 interpolated the bands from 525 irreducible k-points. The sums over the Fermi surface are at 300 K, without spin–orbit coupling. The plasma frequency is Drude's, unscreened. All electrons are taken to have one mean free path λ, which isn't calculated. Correlations that make electrons heavier are left out."], "values": {"plasma_frequency_eV": 1.81, "rms_fermi_velocity_1e5_m_per_s": 2.75, "resistivity_times_mean_free_path_1e-16_ohm_m2": 44.3, "lowest_plasma_frequency_eV": 0.69, "highest_plasma_frequency_eV": 2.17, "resistivity_times_mean_free_path_along_best_axis_1e-16_ohm_m2": 32.0, "resistivity_times_mean_free_path_along_worst_axis_1e-16_ohm_m2": 197}, "structure": {"cell": {"a": 4.806, "c": 25.475}, "sites": [["Sr", "4e", 0, 0, 0.3017], ["Ca", "8g", 0, 0.5, 0.0794], ["Sb", "2a", 0, 0, 0], ["Sb", "4e", 0, 0, 0.1691], ["F", "4e", 0, 0, 0.4058]], "relaxed_in": "r²SCAN+rVV10", "starting_structure": "a calculated one from the Alexandria database"}, "ground_state": {"method": "r²SCAN+rVV10", "program": "dft", "energy_above_hull_meV_per_atom": 57, "magnetic_order": "none"}, "notes_on_the_results": {"notes": ["The plasma frequency is 2.17 eV in the ab plane and 0.69 along c, with a root mean square of 1.81. On their own k-mesh, these sums have 0.45 states per eV and atom at the Fermi level.", "The resistivity times λ is 32.0 × 10⁻¹⁶ Ω m² in the ab plane and 197 along c, with a harmonic mean of 44.3."]}, "run_times": {"this_property": ["r²SCAN+rVV10 single point with band energies, 7 runs (11 atoms, 144 k-points): from 8 s (bands at 35 k-points) to 35 s (bands at 320 k-points) on 16 vCPUs, summing to 2.3 min.", "BoltzTraP2, band interpolation and Boltzmann transport, 4 runs (11 atoms, 5 bands): from 3 s (35 irreducible k-points) to 4 s (525 irreducible k-points) on 4 vCPUs (AMD EPYC), summing to 13 s.", "Together these used 38 vCPU-minutes."]}}